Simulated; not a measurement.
{"film": "amorphous In–Ga–Zn oxide (In:Ga:Zn = 1:1:2)", "defect": "one added H", "method": "Plane-wave PAW DFT in VASP 6.6.1, with the potentials In_d, Ga_d_GW, Zn, O and H, at 450 eV, in a periodic amorphous cell of about 72 metal atoms, made self-consistent at the one k-point (¼, ¼, ¼). Each run begins with a rough one in PBEsol, which in a charged cell gives a BRMIX warning, as it starts from neutral atoms. Every run is a single point at a structure that r²SCAN relaxed in our DFT code, in a cell that a learned potential had quenched. A defect's structure is a minimum from a search about one site. It needn't be the lowest there, nor its charge the stable one. The cell has one defect for about 100 O, and a uniform background cancels any charge. Its O are matched to the perfect film's by the least movement, which also names any vacant site, and a distance from the defect is from the nearest of that site and its H. r²SCAN and LAK are meta-GGAs, and HSE06 is a screened hybrid. A quadrupole coupling, as NMR sees it, is C_Q = eQV_zz/h, where V_zz is the largest principal value in size of the electric field gradient at the nucleus, with the atoms at rest and no spin. η is that tensor's asymmetry, from 0 to 1, and near 1 the sign of C_Q means little. Q is 2.85783 for ²H, −25.58 for ¹⁷O, 772 for ¹¹⁵In, 107 for ⁷¹Ga and 122 for ⁶⁷Zn, in mb (Pyykkö, Mol. Phys. 116, 1328, 2018), the last good to 8%. The cores are frozen, so their polarisation is left out. The atoms described are any H, any hydroxyl's O, the nearest metal to any H on metal and, where electrons are trapped, the nearby metal or pair of metals whose spheres gain most s electrons in r²SCAN. Beside an H, those must also match the metals that hold the electrons in our DFT code. If that leaves no O or no metal, the most changed one is added, which is that within 4 Å whose 1s level the defect moves most, up or down. In, Ga and Zn count as bonded to O within 2.65, 2.35 and 2.5 Å, and to H within 2.45, 2.2 and 2.25, and H to O within 1.3.", "film's_making": "The film is modelled by 8 cubic, periodic and stoichiometric cells of 162 atoms, with no surface and no hydrogen of their own. A learned potential cooled each from a melt, at 30 K/ps from 1,900 to 700 K, at no pressure. Most compositions were cooled more slowly, but those like this one then tend to crystallise. r²SCAN relaxed the cells to zero pressure, though a cube keeps a shear stress of about 1 GPa, and aged them: it put a vacancy (neutral, and +2) or a proton at each O, or a hydride beside each metal atom, relaxed, undid that and relaxed again, and kept any form that was over 0.04 eV lower with no O–O or metal–metal bond. A wider search can still find lower ones. A sputtered or ALD film isn't made so, and its structure may differ.", "known_errors": "Against PySCF's r²SCAN with all electrons in 11 small molecules, the gradients at In, Ga and Zn were on average 10 to 12% too small with the usual potentials, and 2 to 4% with semicore ones, which free the next s and p shells. With either they were about 4% too small at O, and 3% too large at H. In four cells of amorphous InGaZnO₄, semicore potentials raised In's by 10%, Ga's by 9% and Zn's by 4%. No value here is corrected for that. In five defects' cells with the usual potentials, a cutoff of 600 eV or four k-points moved an element's in r²SCAN by under 1% on average. No larger cell was tried, and no second code has repeated a film.", "lab_check": "Against seven measured couplings of Zn, Ga and O in crystalline oxides and hydroxides, r²SCAN's median miss was 20%, which misses our bar of 15%, LAK's 20% and HSE06's 18%. r²SCAN's were 20 to 26% too small at three Ga, 43% at the one Zn, and up to 17% too large at three O. With semicore potentials, which we tried afterwards, its median miss was 18%. We found none at In or H, or in a film.", "series": "Quadrupole couplings: added H atoms in amorphous In–Ga–Zn oxide (In:Ga:Zn = 1:1:2)", "cell": {"name": "cell 6, site 156", "atoms_with_no_defect": "In18 Ga18 Zn36 O90", "side_Å": 12.8, "film's_density_g/cm³": 5.67}, "charge": "−1", "hydrogen_is": "H on metal", "atoms_within_4_Å_of_the_defect_or_described_below,_by_their_numbers_in_this_cell,_xyz_in_Å": "H 162: 0.00 0.00 0.00; Ga 33: 0.18 -0.75 -1.36; Ga 30: -0.65 2.32 0.14; In 13: 2.00 1.18 0.68; O 132: 0.87 2.06 -0.94; Zn 61: 0.48 -2.16 1.21; O 111: 0.01 -0.68 2.46; O 104: 0.30 -2.49 -0.67; O 73: -2.10 1.39 -0.60; O 92: 2.64 -0.67 0.04; O 139: 0.44 2.19 1.67; O 149: -1.39 -1.09 -2.25; O 123: 1.47 -0.49 -2.69; Zn 41: -3.18 0.02 0.23; Ga 35: -1.70 -0.17 2.95; O 156: -2.73 -1.14 1.77; Zn 56: 3.31 -0.88 -1.70; O 93: 3.04 0.15 2.49; Ga 32: -2.49 1.97 -2.34; Ga 23: -2.12 -2.76 -1.89; O 79: 2.35 -2.49 2.00", "about_this_form": ["This form came from a search for H on metal, which usually isn't the lowest at this charge: in r²SCAN a hydroxyl beside a metal–metal bond is often lower."], "nuclei": [{"nucleus": "²H of atom 162", "is": "an H on metal", "neighbours_(and_how_many_O_each_metal_has)": "Ga at 1.56 Å (3 O), In at 2.42 Å (5 O); nearest O at 2.43 and 2.55 Å", "C_Q_MHz": {"r²SCAN": 0.072, "LAK": 0.075, "HSE06": 0.073}, "η": {"r²SCAN": 0.02, "LAK": 0.01, "HSE06": 0.02}}, {"nucleus": "¹⁷O of atom 132", "is": "the most changed O within 4 Å", "neighbours_(and_how_many_O_each_metal_has)": "Ga at 1.88 Å (4 O), In at 2.09 Å (6 O), In at 2.16 Å (5 O)", "from_the_defect_Å": 2.43, "in_the_perfect_film": "Ga at 1.84 Å (4 O), Ga at 1.90 Å (4 O), In at 2.15 Å (5 O)", "moved_from_there_Å": 1.2, "in_the_perfect_film_in_r²SCAN": {"C_Q_MHz": -4.07, "η": 0.51}, "C_Q_MHz": {"r²SCAN": 3.32, "LAK": 3.07, "HSE06": 3.51}, "η": {"r²SCAN": 0.41, "LAK": 0.42, "HSE06": 0.43}}, {"nucleus": "⁷¹Ga of atom 33", "is": "the nearest metal to an H on metal", "neighbours": "O at 1.84, 1.87 and 1.88 Å; H at 1.56 Å; nearest metal Zn at 2.94 Å", "from_the_defect_Å": 1.56, "in_the_perfect_film": "O at 1.83, 1.84, 1.86 and 1.87 Å; nearest metal Zn at 3.11 Å", "moved_from_there_Å": 0.22, "in_the_perfect_film_in_r²SCAN": {"C_Q_MHz": -15.1, "η": 0.71}, "C_Q_MHz": {"r²SCAN": -19.6, "LAK": -19.6, "HSE06": -20.0}, "η": {"r²SCAN": 0.52, "LAK": 0.53, "HSE06": 0.52}}], "other_atoms_within_4_Å": {"columns": "the atom (and its neighbours), its distance from the defect in Å, C_Q in MHz in the perfect film in r²SCAN, the same here in r²SCAN, LAK and HSE06, and η here in r²SCAN", "rows": ["Ga 30 (4 O) 2.42 31.6 -15.0 -15.0 -15.4 0.59", "In 13 (5 O and 1 H, was 5 O) 2.42 -228 212 209 226 0.94", "Zn 61 (4 O) 2.52 -17.2 -17.6 -17.9 -18.3 0.73", "O 111 (InGaZn) 2.55 -4.41 -5.03 -4.78 -5.22 0.93", "O 104 (GaZn2) 2.59 4.70 3.71 3.50 3.82 0.66", "O 73 (Ga2Zn) 2.59 6.82 6.91 6.58 7.05 0.37", "O 92 (InGaZn) 2.73 3.57 3.68 3.49 3.85 0.59", "O 139 (In2Ga) 2.79 5.10 5.16 4.85 5.37 0.84", "O 149 (Ga2Zn) 2.86 -4.07 4.08 3.82 4.29 0.88", "O 123 (InGaZn2) 3.11 3.47 3.65 3.41 3.81 0.76", "Zn 41 (4 O) 3.19 23.7 21.2 21.9 21.8 0.30", "Ga 35 (4 O) 3.41 6.2 -8.2 -8.3 -8.6 0.96", "O 156 (Ga2Zn) 3.45 5.68 5.81 5.52 5.95 0.40", "Zn 56 (4 O) 3.83 26.0 28.0 28.4 28.4 0.77", "O 93 (In2Ga2) 3.94 -1.19 1.51 1.38 1.63 0.51", "Ga 32 (4 O) 3.94 -13.1 -13.2 -13.2 -13.8 0.46", "Ga 23 (4 O) 3.96 -23.2 -24.5 -24.5 -25.6 0.59", "O 79 (In2GaZn2) 3.97 2.62 2.19 2.11 2.20 0.70"]}, "run_times": ["r²SCAN ground state, with core levels and field gradients, in VASP, 2 runs (162 to 163 atoms): 575 to 832 s each on 16 vCPUs (AMD EPYC).", "LAK ground state, with core levels and field gradients, in VASP (163 atoms): 730 s on 16 vCPUs (Intel Xeon).", "HSE06 ground state, with core levels and field gradients, in VASP (163 atoms): 2,888 s on 16 vCPUs (AMD EPYC)."]}